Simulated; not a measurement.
{"fragment": "SiH3", "formula": "SiH3", "covered_by": "F*, 16 in the cell, or 10.2 a nm²", "face": "IrSi(011)", "about": "Part of a network of reactions for the thermal atomic layer deposition of IrSi on itself. The slab was cut from the crystal at rev-vdW-DF2's lattice (a = 5.556, b = 3.295, c = 6.265 Å), and is 7.4 Å thick, with its lowest 50% of atoms held and Si outermost. In rev-vdW-DF2 it had the lowest surface energy, by only 1 to 3%, of 38 endings of 9 low-index faces that aren't polar, each in its smallest cell, at chemical potentials midway between those of the film's equilibria with its two neighbouring solids. In rev-vdW-DF2's tests of this slab with Cl, CO and an adatom, a finer k-mesh than the energies' moved an energy of adsorption by up to 0.03 eV (1.6%), and more held layers by 0.07 eV (4.1%), where the percentages are of those energies' mean size.", "method": "Plane-wave PAW DFT in our DFT code. rev-vdW-DF2 made the structures and vibrations, from starts that learned potentials proposed, and r²SCAN+rVV10, optB88-vdW and RPBE are single points on those structures. optB88-vdW is close kin to rev-vdW-DF2, so their agreement shows little. RPBE has no dispersion, so it binds large fragments too weakly, to the slab and to each other. A star marks what is adsorbed. Energies are electronic, with no zero-point energy unless they say so. PET-MAD ran with D3 dispersion. The slab is Ir48Si48, with its lowest 48 atoms held, in a cell of 1.57 nm² by 22.5 Å, with a dipole correction. Its k-mesh is 2×2 shifted for structures and 2×2 shifted for energies, which are extrapolated from a Gaussian smearing of 0.2 eV. Each energy had a search for lower electronic states. rev-vdW-DF2's also tested for a magnet, and the other methods have spin only where it found one. In a bond or a structure the slab's atoms are marked (s) and the layer's (l), and z is from the slab's highest atom under the layer alone. Atoms count as bonded within 1.22 times the sum of their covalent radii plus 0.1 Å, and hollows of different stacking aren't told apart. Wavenumbers are with the slab held still, so by the reduced mass the stretch of a bond to one of its atoms is too low, by up to about half where that atom is much the lighter. The layer is held still too, so the stretch of a heavy atom's bond to one of its light atoms can be several times too low. The layer's copies are spectators, and whatever the equation names is added to them. Every structure has that same count, which stay whole on the slab but are arranged anew, and its energy is taken against the layer alone, as its own search arranged it, which needn't be the lowest way. What is added can squeeze the spectators into the rest of a small cell, which can cost more than on a wide face at this coverage. Only a metal atom that is added, bare or in a complex, may bond to spectators, and not if one of its ligands is their like. Any other bond to one counts as another species, and so as another step. Whether such a layer would form, or last at a process's temperature, isn't tested here.", "the_layer_alone_in_rev-vdW-DF2": {"copies_by_their_bonds": {"F to 1 Si": 14, "F to 1 Ir and 1 Si": 2}, "it_rebuilds_the_face": "It moves atoms of the slab by up to about 1.5 Å."}, "known_errors": ["Against 9 binding energies of H, O and small molecules on Ru, Rh and Ir, derived from measurements, the mean absolute error was 0.33 eV (29% of the mean size) in rev-vdW-DF2, 0.49 (43%) in r²SCAN+rVV10, 0.33 (29%) in optB88-vdW and 0.29 (25%) in RPBE. In rev-vdW-DF2, all of them were too strong. RPBE's error is mostly that of NH₃ and two alkanes, which it binds too weakly or not at all. In rev-vdW-DF2, 7 differences between them of over 0.2 eV (0.61 on average) were 25% off, and 100% had the right sign. So rev-vdW-DF2 missed our pass mark (0.2 eV and 25%, with differences under 50% off and 85% right in sign). Trends between faces are barely tested. No measured case had a halogen, a precursor or a large ligand, or was on Mo or a compound.", "That check is of clean faces. Among spectators only two values were checked, water's binding among O on Ru and CO's barrier to burning among O on Rh (with 0.44 of a layer, against the measured 0.5), and the mean absolute error was 0.18 eV (20% of the mean size) in rev-vdW-DF2, 0.33 (37%) in r²SCAN+rVV10, 0.18 (21%) in optB88-vdW and 0.27 (30%) in RPBE. These are too few for a pass.", "A lower arrangement may exist. A fragment that is no step's reactant has seldom had such a start.", "Of 161 random states and tops on covered faces, a search twice as long from another seed found one lower by over 0.1 eV for 29 (18%), by 1.12 eV at most, and only a higher one for 25. It found one for 1 of the 2 that had none.", "In 14 random cases with no spin in the narrower cells, VASP's r²SCAN+rVV10 gave the saddles' heights over their two ends within 0.008 eV of this program's on average (1.0% of their mean size), and 0.04 eV at worst."], "search": "The learned potential PET-MAD relaxed 120 starts, and then 64 changes to the lowest. Some were set aside, as a spectator rose out of contact with the slab (25 starts); one of the slab's atoms left its site (23 starts); it broke up (13 starts); it bonded to a spectator (2 starts). Another learned potential relaxed the lowest again. DFT relaxed 5 of the proposed structures.", "reaction": "SiH4(g) → SiH3* + 0.5 H2(g)", "its_energy_eV": {"covered": {"r²SCAN+rVV10": -1.96, "optB88-vdW": -1.53, "RPBE": -0.96, "signs": "agree"}}, "in_rev-vdW-DF2": {"bonded": "Si to 2 Ir; H to 1 Ir", "bonds_to_the_slab_Å": {"Si1–Ir(s)": [2.37, 2.5], "H3–Ir(s)": [1.64]}, "own_bonds_Å": {"Si1–H2": 1.49, "Si1–H3": 1.84, "Si1–H4": 1.49}, "bader_charge_e": 0.76, "bader_charges_e": {"Si1": 2.17, "H2": -0.6, "H3": -0.22, "H4": -0.59}, "work_function_eV": {"the_layer_alone": 6.92, "with_it": 6.78}, "wavenumbers_cm-1": "109 222 337 478 534 625 672 861 926 1970 2167 2195", "to_the_nearest_spectators_Å": ["H3–F(l) 2.16", "H2–F(l) 3.03", "Si1–F(l) 3.22"]}, "notes": ["So that value says nothing of the layer's effect, and isn't given."], "doubts": ["Some of these results are doubtful; see the notes after them."], "notes_on_the_results": {"doubts": ["SiH3*, with the layer, moves an atom of the slab by about 1.97 Å, so it doesn't simply lie on the face as that was cut.", "In rev-vdW-DF2 4 of 5 starts of SiH3* didn't stay as they were. The lowest of those moved an atom of the surface by 2.1 Å, 0.18 eV below the given state, which may be short-lived."]}, "run_times": ["a search for a fragment's layers with the learned potential PET-MAD (120 atoms): 2,787 s on 16 vCPUs (AMD EPYC).", "anneals by molecular dynamics, and relaxations with a learned potential, and not DFT (112 atoms): 114 s on one shared H100.", "relaxations with a learned potential, and not DFT, 2 runs (112 to 116 atoms): 2 s each on one shared H100.", "rev-vdW-DF2 relaxation of a slab in our DFT code, 10 runs (112 to 116 atoms): 133 to 375 s each on 16 vCPUs (AMD EPYC, Intel Xeon).", "rev-vdW-DF2 single point on a slab in our DFT code, with a search for lower electronic states, 5 runs (112 to 116 atoms): 37 to 432 s each on 16 vCPUs (AMD EPYC, Intel Xeon).", "a search for a fragment's poses with the learned potential PET-MAD (100 atoms): 189 s on 16 vCPUs (AMD EPYC).", "a search for a fragment's poses among spectators with the learned potential PET-MAD (116 atoms): 1,951 s on 16 vCPUs (Intel Xeon).", "r²SCAN+rVV10 single point on a slab in our DFT code, with a search for lower electronic states, 3 runs (112 to 116 atoms): 233 to 508 s each on 16 vCPUs (AMD EPYC, Intel Xeon).", "optB88-vdW single point on a slab in our DFT code, with a search for lower electronic states, 3 runs (112 to 116 atoms): 39 to 85 s each on 16 vCPUs (AMD EPYC, Intel Xeon).", "RPBE single point on a slab in our DFT code, with a search for lower electronic states, 3 runs (112 to 116 atoms): 35 to 84 s each on 16 vCPUs (AMD EPYC, Intel Xeon).", "rev-vdW-DF2 force constants of an adsorbate by finite differences in our DFT code (116 atoms): 401 s on 16 vCPUs (AMD EPYC)."]}